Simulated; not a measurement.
{"formula": "CuInSe2", "space_group": "I-42d", "property": "point defect", "of": {"defect": "N on Se's site"}, "method": {"name": "r²SCAN supercell at one k-point, searched from several starting structures in PBEsol, corrected for its size, and set against HSE06's band edges, with the energies of the states that are stable or nearly so from a larger supercell of 128 atoms", "program": "VASP 6.6.1, with our DFT code for the band edges and the permittivity, and pydefect 0.10.1 for the correction", "known_error": "Twenty-four acceptors' levels were 0.26 eV from measured ones on average, and mostly too deep; formation energies were 0.5 eV off for Schottky and Frenkel pairs, nearly all in halides, and a like calculation of neutral oxygen vacancies was 0.8 eV off; those tests had no larger supercell and no host whose gap r²SCAN closes."}, "notes": ["Charges from +1 to −1 were calculated, in a supercell of 48 atoms whose images lie 10.9 Å apart. There, at one mean-value k-point, away from Γ, VASP relaxed 14 defect structures with PBEsol, and then, with r²SCAN, the best at each charge that the defect held. A relaxation stops, often at its first step in the second functional, once it is predicted to gain under 4 meV more in the first or 8 meV in the second, and that gain is counted. One that runs out of steps may have up to 50 meV left. The size correction (after Kumagai and Oba) uses a static permittivity of 14.3 to 14.7 by axis, from our DFT code's perturbation theory with r²SCAN. That functional gives this crystal next to no gap, so the permittivity is a rough one, from a coarse k-mesh that avoids the points of high symmetry.", "N₂ is taken as no richer than at 1000 K and 1 bar, and all else is at 0 K.", "The remaining notes are on the crystal's structure and ground state.", "r²SCAN puts Cu's and Ag's filled d levels too high, so such a compound's gap is typically 0.6 to 1.1 eV too narrow, and can close."], "caution": "Some of these results are doubtful; see the notes after them.", "structure": {"cell": {"a": 5.803, "c": 11.67}, "sites": [["Cu", "4a", 0, 0, 0], ["In", "4b", 0, 0, 0.5], ["Se", "8d", 0.2205, 0.25, 0.125]], "relaxed_in": "r²SCAN", "starting_structure": "a measured one from the Crystallography Open Database"}, "values": {"host_band_gap_eV": 0.76, "stable_charges": [0, -1], "transition_levels": [{"charges": "0/-1", "above_valence_band_eV": 0.05, "below_conduction_band_eV": 0.7, "kind": "probably a shallow acceptor"}], "formation_energy_with_fermi_level_at_valence_band_top_eV": {"0": 3.06, "-1": 3.11}, "formation_energy_with_fermi_level_in_mid_gap_eV": 2.73, "growth_for_these_energies": {"favours_the_defect": "most", "chemical_potentials_from_elements_at_0_K_eV": {"N": -1.03, "Se": -0.87}, "in_equilibrium_with": ["elemental Cu", "N₂ gas at 1000 K and 1 bar", "solid InSe from the Materials Project"]}, "unpaired_electrons": {"0": 1, "-1": 0}}, "ground_state": {"method": "r²SCAN", "program": "our DFT code", "energy_above_hull_meV_per_atom": 0, "magnetic_order": "none"}, "notes_on_the_results": {"notes": ["Aligned by the mean electrostatic potential, HSE06's valence-band top lies 0.56 eV below r²SCAN's, and its conduction-band bottom 0.15 eV above r²SCAN's, whose gap is 0.04 eV with the supercell's settings. Since its bands meet or nearly do, r²SCAN's edges needn't be the same states as HSE06's, so whatever rests on them is rough. Unless it is said below, a deep level stays put while those edges move, so its depth changes by that edge's shift.", "With r²SCAN, VASP also relaxed the states that are stable or nearly so in a larger supercell, of 128 atoms whose images lie 16.4 Å apart, and corrected them likewise. That changed their energies by −0.15 eV at 0 and −0.02 eV at −1. The results include those changes, while the structures and any other state's energy are the first cell's. Counting from the valence-band top, the first cell alone gave (0/−1) shallow, about 0.031 eV from the valence-band top by a hydrogen-like model.", "At a charge of 0 the hole has a wide orbital made of the band's own states, so that hole's energy is counted from the valence-band top, and moves with it from r²SCAN to HSE06.", "At a charge of −1, it has 2 Cu at 1.94 Å and 2 In at 2.13 Å, where Se had 2 Cu at 2.42 Å and 2 In at 2.62 Å. At a charge of 0, with one unpaired electron and 40% of the atoms' spin on two Cu and one N, it has 2 Cu at 1.94 Å and 2 In at 2.15 Å, where Se had 2 Cu at 2.42 Å and 2 In at 2.62 Å.", "With the Fermi level at the valence-band top, the formation energy is 4.28 eV at a charge of +1. By these runs that charge is never stable, and in a larger cell the defect may not keep it.", "The level (0/−1) is probably shallow, since nearly all of its depth is the correction for the cell's size. Only the nearest neighbours are listed, so longer bonds may be left out."]}, "run_times": {"this_property": ["Our DFT code, r²SCAN single point (8 atoms, 75 k-points): 8 s on 4 vCPUs (AMD EPYC).", "Our DFT code, HSE06 single point with band energies, 2 runs (8 atoms, 75 k-points): 48 s (bands at 1 k-point) and 62 s (bands at 3 k-points) on 16 vCPUs (AMD EPYC).", "Our DFT code, HSE06 single point (8 atoms, 75 k-points): 34 s on 16 vCPUs (AMD EPYC).", "Our DFT code, r²SCAN single point with band energies (8 atoms, 5×5×5 k-mesh, bands at 4 k-points): 9 s on 4 vCPUs (AMD EPYC).", "Our DFT code, r²SCAN DFPT permittivity and Born charges with their ground state (8 atoms, 75 k-points): 13 min on 4 vCPUs (AMD EPYC).", "Our DFT code, r²SCAN DFPT Γ-point phonons with their ground state (8 atoms, 75 k-points): 11 min on 16 vCPUs (AMD EPYC).", "pydefect, finite-size charge corrections, 14 runs: 2 to 5 s each on 4 vCPUs, summing to 39 s.", "Its runs, timed or not, include those on the perfect crystal, and any on an element, but not those behind its hull of competing phases."]}}